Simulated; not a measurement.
{"formula": "SrSn2P2", "space_group": "R-3m", "property": "Mössbauer parameters", "of": {"nucleus": "119Sn"}, "method": {"name": "r²SCAN+rVV10", "program": "dft", "known_error": "In our tests its isomer shifts missed 27 measured ones by 0.12 mm/s on average, and its splittings were typically a quarter off, and too large for tin(II)."}, "notes": ["The parameters are for atoms at rest. Velocities are for the γ ray of 23.87 keV. The splitting has the sign of eQVzz, for the excited level's tabulated quadrupole moment Q of −132 mb (Stone, IAEA, INDC(NDS)-0833, 2021).", "The isomer shift is against CaSnO₃ or SnO₂, from the density at the nucleus by a straight line that is fitted to the measured shifts of 27 sites. How well it ranks similar crystals hasn't been tested.", "Spin–orbit coupling is left out, which can move the gradients at and beside Sn. In our tests it moved some heavy elements' by next to nothing, and Bi's in Bi₂Se₃ by over half."], "caution": "The crystal's structure or ground state is in some doubt; see the notes after the results.", "structure": {"cell": {"a": 4.112, "c": 26.363}, "sites": [["Sr", "3a", 0, 0, 0], ["Sn", "6c", 0, 0, 0.2104], ["P", "6c", 0, 0, 0.4069]], "relaxed_in": "r²SCAN+rVV10", "starting_structure": "a calculated one, made by putting other elements into a structure from the Materials Project or the Crystallography Open Database and relaxing it with the learned potential PET-OMat"}, "values": {"sites": {"Sn": {"isomer_shift_mm_per_s": 2.74, "quadrupole_splitting_mm_per_s": 0.65, "Vzz_1e21_V_per_m2": -7.81, "asymmetry": 0, "Vzz_axis": "along c"}}}, "ground_state": {"method": "r²SCAN+rVV10", "program": "dft", "energy_above_hull_meV_per_atom": 0, "magnetic_order": "none"}, "notes_on_the_results": {"notes": ["By Löwdin's projections, Sn's valence shell holds 1.59 s and 2.13 p electrons, of which the p orbital along the axis of Vzz holds 0.79 electrons, and the two across it 0.67 each on average. These counts move charge from anions to cations, so they compare only between sites with like neighbours, and to about 0.03 electron. In our tests an imbalance of under 0.2 electron followed the gradient poorly. In a few test crystals an s electron was worth about +3.6 mm/s of shift, and a p electron −0.4.", "The remaining notes are on the crystal's structure and ground state.", "The ground state's bands, in r²SCAN+rVV10, touch or overlap only slightly, and that functional can close a real gap."]}, "run_times": {"this_property": ["r²SCAN+rVV10 single point with electric field gradients, 2 runs (5 atoms): 4 s (1,728 k-points) and 12 s (3,200 k-points) on 16 vCPUs (AMD EPYC).", "r²SCAN+rVV10 single point (5 atoms, 722 k-points): 15 s on 4 vCPUs (AMD EPYC).", "Together these used 5.3 vCPU-minutes."]}}